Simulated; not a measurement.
{"material": "amorphous Ge₄₇Te₅₃", "family": "infrared chalcogenide glasses", "design": {"base": "Te", "second": "Ge", "second_percent": 47, "third": null, "third_percent": 0, "fourth": null, "fourth_percent": 0}, "nominal_atomic_percent": {"Ge": 47.0, "Te": 53.0}, "method": "One cell of this glass, which learned potentials quenched from the melt and DFT then relaxed. One cell's values scatter about the glass's. The melts were cooled under a load, which was chosen to bring six trial glasses near their measured densities. So fast a quench leaves more disorder than a real glass has, and the composition may really crystallise or unmix. The cells were relaxed in r²SCAN+rVV10 at one k-point, without spin, first by VASP and then more tightly by our DFT code, which moved this cell's atoms by up to 0.73 Å. The density, the neighbours, the spectrum and HSE06's levels are our DFT code's, of the cells as it left them. The moduli, the formation energy and any dielectric constant are VASP's, of the cells as VASP had left them. A cell counts as relaxed if no force is over 0.15 eV/Å. A learned potential proposes how the ions follow a strain or a field, and directions in which it slides are pinned. That can leave one cell's modulus a fifth too high. The moduli are Voigt's averages, an upper bound. Neighbours are counted within 0.4 Å of the sum of their covalent radii but not across four-membered rings, and their means are over the atoms. The mean bond length averages each kind of bond's median. The formation energy is from the elements' crystals and molecules, whose runs had their own cutoff and k-meshes, with no correction. The electrons' responses are plain r²SCAN's. The spectrum is our DFT code's, of independent electrons on a 2×2×2 mesh, with the empty bands raised by HSE06's shift. Tauc's line is fitted where α is 100,000 to 400,000 per cm. The index is at 1550 nm, from that spectrum alone. The index leaves out the defects' absorption, below the Tauc gap or under 0.25 eV in r²SCAN. A nearly gapless cell's index can be a fifth from the others'. In plain r²SCAN this cell's gap is 0.44 eV at Γ, but 0.07 eV on the spectrum's mesh, so a gap at Γ overstates its band gap.", "check_against_measurements": {"summary": "Against measurements on chalcogenide films and glasses, this method's mean error, and its root-mean-square error in a change, were: density 3% low and 4% (32 cases, and 1 with no value); Young's modulus 14% low and 20% (32 cases); index 7% high and 11% (18 cases); dielectric constant κ 4% high and 24% (8 cases, and 2 with no value); Tauc gap 22% low and 29% (27 cases). Over amorphous materials of all sorts, they were 1% high and 2% for 50 bond lengths, and 1% high and 13% for 53 coordination numbers. Between like materials the Tauc gap did no better than predicting no change. There were too few cases to judge dielectric constant κ. No formation energy or thermal conductivity was compared. The check didn't have our DFT code's relaxation, spectra and levels, so the errors with those are untested.", "properties": {"density": {"bar": "met", "least_change_taken_as_resolved": "10%"}, "Young's modulus": {"bar": "missed, with an error in a change of 20%, against a bar of 13% and 44% for predicting no change", "least_change_taken_as_resolved": "22%"}, "refractive index": {"bar": "missed, with an error in a change of 11%, against a bar of 3.5% and 22% for predicting no change", "least_change_taken_as_resolved": "13%"}, "mean bond length": {"bar": "missed, with an error in a change of 2.7% among films, against a bar of 2% and 22% for predicting no change", "least_change_taken_as_resolved": "4%"}, "mean coordination number": {"bar": "missed, with an error in a change of 13% (15% among films), against a bar of 10% and 69% for predicting no change", "least_change_taken_as_resolved": "17%"}}, "failed": {"Tauc gap, between like materials": "an error in a change of 29%, against a bar of 9% and 24% for predicting no change"}}, "atoms_in_the_cell": {"Ge": 47, "Te": 53}, "density_g_per_cm3": 5.479, "mean_coordination": 2.92, "mean_bond_length_angstrom": 2.673, "formation_energy_ev_per_atom": 0.064, "refractive_index": 4.583, "tauc_gap_ev": 0.436, "hse06_gap_between_levels_at_gamma_ev": 0.617, "failures": ["It gave no response to a field. As VASP had left it, its gap in r²SCAN is under 0.25 eV, which is too narrow for a finite field.", "It gave no elastic constants. The learned potential, which proposes the ions' moves, kept sliding into other minima."], "structure_from_the_learned_potential": {"cubic_cell_side_angstrom": 14.611, "positions_angstrom": {"Ge": [[9.181, 1.893, 1.053], [13.049, 10.413, 9.076], [12.221, 7.642, 5.01], [12.886, 8.403, 11.799], [11.9, 6.521, 8.324], [5.44, 6.776, 10.527], [5.244, 10.41, 6.085], [1.309, 14.552, 4.009], [2.97, 14.015, 0.649], [1.859, 1.522, 11.727], [10.88, 3.724, 11.339], [10.413, 10.772, 14.141], [9.367, 13.057, 11.001], [4.076, 12.518, 11.053], [7.688, 14.068, 12.607], [14.17, 4.69, 7.839], [5.467, 14.497, 11.551], [13.682, 12.677, 1.833], [12.525, 10.491, 13.018], [7.56, 12.774, 0.165], [13.392, 6.317, 13.096], [7.07, 12.839, 3.98], [4.91, 8.891, 4.139], [6.816, 10.474, 1.097], [12.913, 8.824, 1.784], [4.59, 7.597, 14.072], [8.263, 0.182, 7.683], [0.83, 12.059, 12.42], [1.845, 7.364, 1.419], [2.638, 7.597, 7.576], [12.9, 4.912, 0.499], [8.724, 14.096, 5.343], [10.466, 4.172, 0.655], [7.311, 5.946, 1.842], [14.09, 1.912, 12.902], [10.738, 3.424, 8.566], [2.493, 4.518, 12.497], [6.813, 2.129, 7.92], [2.286, 2.609, 9.446], [2.932, 2.207, 6.983], [5.211, 10.534, 9.804], [8.13, 3.65, 4.308], [7.581, 7.502, 7.883], [3.993, 5.336, 4.311], [13.982, 1.884, 6.228], [12.384, 14.262, 6.229], [0.177, 10.476, 5.187]], "Te": [[14.523, 10.132, 0.106], [1.424, 12.083, 3.119], [10.549, 12.367, 5.894], [12.778, 12.361, 11.263], [7.921, 7.439, 10.509], [14.196, 2.092, 8.964], [10.096, 12.964, 0.901], [3.704, 11.705, 13.499], [9.773, 5.51, 13.113], [1.373, 6.879, 13.345], [7.275, 12.999, 9.226], [12.166, 3.893, 6.066], [1.855, 14.428, 6.591], [2.876, 1.477, 2.768], [13.475, 4.491, 11.281], [12.345, 10.259, 3.928], [8.33, 4.197, 7.737], [5.181, 5.229, 12.676], [5.454, 2.167, 10.162], [2.234, 5.177, 9.856], [7.255, 8.217, 14.391], [10.579, 0.728, 8.694], [5.304, 2.351, 5.796], [9.985, 7.131, 6.458], [0.415, 9.114, 10.474], [14.149, 12.311, 7.098], [9.922, 1.516, 4.296], [1.388, 3.947, 5.753], [8.716, 10.649, 12.175], [4.332, 10.095, 1.874], [3.63, 5.368, 1.602], [6.871, 3.169, 1.86], [3.973, 8.725, 11.4], [8.317, 1.968, 13.053], [6.485, 6.745, 4.394], [6.273, 14.212, 1.907], [11.254, 1.492, 12.783], [3.272, 10.296, 7.833], [0.202, 3.174, 0.509], [13.878, 8.023, 7.036], [3.969, 1.269, 13.419], [11.019, 8.477, 10.002], [4.919, 12.871, 5.406], [5.085, 6.278, 7.921], [10.469, 8.509, 0.876], [1.764, 13.699, 10.395], [8.029, 10.443, 3.437], [13.383, 0.389, 3.54], [7.542, 10.043, 7.168], [0.312, 14.073, 14.317], [13.955, 6.41, 2.481], [9.839, 5.534, 2.883], [2.599, 7.715, 4.777]]}}, "structure_relaxed_by_dft": {"cubic_cell_side_angstrom": 14.556, "positions_angstrom": {"Ge": [[9.035, 1.88, 1.084], [12.887, 10.563, 9.126], [12.146, 6.674, 4.784], [12.759, 8.354, 11.79], [11.779, 6.682, 8.336], [5.435, 6.567, 10.586], [5.181, 10.446, 6.158], [1.307, 14.467, 3.918], [3.008, 14.038, 0.62], [1.827, 1.356, 11.52], [10.098, 3.094, 11.781], [10.437, 10.758, 14.138], [9.562, 13.132, 10.992], [4.187, 12.384, 10.98], [7.813, 14.159, 12.565], [13.901, 4.917, 7.761], [5.834, 14.242, 11.058], [13.721, 12.423, 1.783], [12.543, 10.447, 13.026], [7.563, 12.732, 0.09], [13.072, 6.183, 13.126], [7.059, 12.822, 4.002], [5.06, 9.015, 4.134], [6.803, 10.465, 1.055], [12.839, 8.797, 1.872], [4.492, 7.752, 13.798], [8.265, 0.265, 7.651], [0.999, 11.996, 12.528], [2.524, 7.539, 1.027], [2.181, 7.563, 7.261], [12.946, 4.824, 0.717], [8.772, 14.033, 5.348], [10.512, 4.079, 0.846], [7.212, 5.973, 1.879], [14.139, 2.252, 12.755], [10.666, 3.405, 9.248], [2.346, 4.44, 12.551], [6.81, 2.222, 7.875], [2.07, 2.542, 9.258], [3.006, 2.327, 6.794], [5.13, 10.293, 9.727], [8.229, 3.573, 4.4], [7.405, 7.143, 7.678], [3.936, 5.51, 4.358], [14.084, 2.158, 5.933], [12.468, 14.237, 6.119], [0.01, 10.342, 5.03]], "Te": [[14.541, 9.943, 0.138], [1.518, 11.981, 3.104], [10.612, 12.327, 6.041], [12.86, 12.367, 11.34], [7.853, 7.284, 10.37], [13.992, 2.192, 8.723], [10.051, 12.884, 1.0], [3.878, 11.757, 13.469], [9.969, 5.405, 13.153], [1.236, 6.761, 13.289], [7.39, 12.896, 9.203], [12.087, 4.146, 5.87], [1.8, 14.521, 6.505], [2.842, 1.538, 2.748], [13.577, 4.453, 11.228], [12.148, 10.415, 3.799], [8.489, 4.158, 7.862], [5.036, 5.235, 12.872], [5.327, 2.059, 10.004], [2.101, 5.146, 9.848], [7.03, 8.427, 13.967], [10.57, 0.768, 8.731], [5.449, 2.585, 5.66], [9.915, 7.528, 6.587], [0.247, 9.025, 10.298], [14.176, 12.217, 6.976], [9.991, 1.451, 4.199], [1.454, 4.214, 5.764], [8.768, 10.758, 12.141], [4.364, 10.167, 1.898], [3.756, 5.256, 1.641], [6.825, 3.239, 2.059], [3.733, 8.473, 11.222], [7.867, 2.2, 13.096], [6.471, 6.756, 4.489], [6.324, 14.18, 1.901], [11.67, 1.311, 12.991], [3.128, 10.226, 7.794], [0.318, 3.084, 0.62], [13.775, 7.911, 6.764], [3.868, 1.283, 13.205], [10.917, 8.637, 9.967], [4.909, 12.921, 5.463], [4.541, 5.61, 8.316], [10.459, 8.396, 0.808], [1.847, 13.487, 10.288], [7.896, 10.363, 3.53], [13.295, 0.205, 3.447], [7.471, 9.9, 7.139], [0.369, 13.999, 14.279], [14.027, 6.473, 2.519], [9.796, 5.528, 2.973], [2.557, 7.914, 4.567]]}}, "structure_as_vasp_had_left_it": {"cubic_cell_side_angstrom": 14.571, "positions_angstrom": {"Ge": [[9.068, 1.9, 1.02], [12.98, 10.504, 9.14], [12.187, 7.413, 4.818], [12.646, 8.335, 11.798], [11.766, 6.621, 8.341], [5.448, 6.665, 10.629], [5.196, 10.466, 6.137], [1.289, 14.471, 3.932], [3.097, 13.944, 0.667], [1.834, 1.417, 11.579], [10.349, 3.074, 11.62], [10.432, 10.78, 14.208], [9.524, 13.171, 11.024], [4.172, 12.433, 11.005], [7.805, 14.231, 12.584], [14.107, 4.813, 7.765], [5.639, 14.408, 11.339], [13.717, 12.531, 1.724], [12.503, 10.44, 13.034], [7.589, 12.767, 0.094], [12.749, 6.116, 13.089], [7.014, 12.805, 3.964], [5.124, 9.0, 4.124], [6.725, 10.513, 1.029], [12.914, 8.768, 1.752], [4.453, 7.765, 13.854], [8.251, 0.199, 7.655], [0.958, 12.009, 12.516], [2.394, 7.452, 1.003], [2.345, 7.612, 7.337], [12.972, 4.84, 0.71], [8.716, 13.969, 5.348], [10.538, 4.072, 0.88], [7.418, 5.997, 1.926], [14.118, 2.293, 12.783], [10.864, 3.481, 8.662], [2.38, 4.466, 12.463], [6.832, 2.189, 7.865], [2.291, 2.463, 9.26], [3.008, 2.207, 6.728], [5.171, 10.358, 9.771], [8.213, 3.532, 4.419], [7.365, 7.348, 7.776], [3.892, 5.467, 4.317], [13.957, 2.024, 6.073], [12.25, 14.316, 6.049], [0.147, 10.428, 5.18]], "Te": [[0.0, 9.966, 0.061], [1.435, 11.958, 3.116], [10.552, 12.255, 6.023], [12.868, 12.347, 11.343], [7.868, 7.411, 10.427], [14.114, 2.143, 8.845], [10.057, 12.88, 1.092], [3.891, 11.714, 13.48], [9.995, 5.399, 13.175], [1.183, 6.697, 13.264], [7.349, 12.97, 9.31], [12.086, 4.06, 6.056], [1.766, 14.4, 6.526], [2.887, 1.478, 2.78], [13.502, 4.441, 11.22], [12.285, 10.209, 3.862], [8.406, 4.211, 7.808], [5.065, 5.268, 12.875], [5.367, 2.158, 10.035], [2.267, 5.086, 9.757], [7.01, 8.447, 14.025], [10.584, 0.772, 8.657], [5.453, 2.625, 5.664], [9.851, 7.328, 6.531], [0.218, 8.912, 10.424], [14.057, 12.362, 7.043], [9.978, 1.369, 4.239], [1.377, 4.04, 5.686], [8.756, 10.807, 12.201], [4.309, 10.149, 1.927], [3.669, 5.201, 1.608], [6.868, 3.286, 2.007], [3.72, 8.537, 11.254], [8.02, 2.274, 13.033], [6.443, 6.675, 4.497], [6.323, 14.225, 1.892], [11.715, 1.272, 13.107], [3.171, 10.274, 7.812], [0.325, 3.097, 0.621], [13.822, 7.947, 6.926], [3.932, 1.225, 13.278], [10.906, 8.722, 9.862], [4.851, 12.914, 5.398], [4.738, 5.836, 8.219], [10.463, 8.399, 0.838], [1.818, 13.527, 10.329], [7.871, 10.339, 3.477], [13.317, 0.271, 3.405], [7.509, 10.009, 7.147], [0.429, 14.013, 14.305], [14.03, 6.488, 2.543], [9.898, 5.456, 3.078], [2.581, 7.913, 4.615]]}}, "run_times": ["melt and quench on a learned NEP in LAMMPS, and an anneal on PET-MAD-S 1.6, 6 runs (100 atoms): 1,084 to 1,390 s each on 4 vCPUs (AMD EPYC, Intel Xeon).", "r²SCAN+rVV10 relaxation in our DFT code, 6 runs (100 atoms): 55 to 312 s each on 8 vCPUs (AMD EPYC, Intel Xeon).", "r²SCAN optical spectrum and HSE06 levels in our DFT code, 6 runs (100 atoms): 154 to 486 s each on 16 vCPUs (Intel Xeon)."]}